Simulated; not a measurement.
{"formula": "C14H13Cl2NO3", "space_group": "P-1", "property": "refractive index and optical absorption", "method": {"name": "r²SCAN+rVV10 by independent particles, moved to HSE06's gap, without excitons, local fields, phonons or spin–orbit coupling", "program": "dft", "known_error": "In our tests on three crystals of molecules or rare-gas atoms the refractive index was 6 to 9% too high, partly because their relaxed cells are denser than the measured ones."}, "notes": ["Local fields, which are strong in a molecule or a molecular ion, would lower the index most along its bonds, and can halve the birefringence, though they hardly changed a carbonate's.", "The onsets rest on HSE06's gap, which is too narrow in such crystals, and leave out excitons, which lower a real edge and so take back much of that error, or reverse it. In our two tests, that gap lay 0.3 and 0.4 eV above the measured edge of absorption.", "The remaining notes are on the crystal's structure and ground state.", "In a crystal of molecules, the gap in r²SCAN+rVV10 was typically 35 to 45% narrower than by G₀W₀ in our tests."], "values": {"refractive_index_at_long_wavelengths": 1.76, "electronic_permittivity": 3.11, "refractive_index_at_589_nm": 1.82, "refractive_index_at_589_nm_by_polarisation": {"at 56° from a": 1.64, "at 46° from a": 1.77, "at 17° from b": 2.03}, "birefringence_at_long_wavelengths": 0.327, "birefringence_at_589_nm": 0.385, "abbe_number": 16, "onset_of_direct_absorption_at_1_per_μm_eV": 3.31, "onset_above_band_gap_eV": 0.0, "onset_of_direct_absorption_at_10_per_μm_eV": 3.37, "direct_absorption_at_589_nm_per_μm": 0, "efficiency_of_an_ideal_solar_cell_0.5_μm_thick_by_direct_absorption_percent": 1.8}, "structure": {"cell": {"a": 8.327, "b": 8.96, "c": 11.496, "alpha": 63.91, "beta": 74.61, "gamma": 61.65}, "sites": [["C", "2i", 0.0034, 0.141, 0.1061], ["C", "2i", 0.0508, 0.5764, 0.8103], ["C", "2i", 0.1386, 0.8242, 0.7827], ["C", "2i", 0.1343, 0.3109, 0.1516], ["C", "2i", 0.1568, 0.1835, 0.1036], ["C", "2i", 0.2041, 0.6297, 0.7921], ["C", "2i", 0.247, 0.4877, 0.4281], ["C", "2i", 0.2472, 0.3863, 0.3651], ["C", "2i", 0.27, 0.1676, 0.7645], ["C", "2i", 0.2951, 0.6338, 0.3546], ["C", "2i", 0.2936, 0.4282, 0.2322], ["C", "2i", 0.2956, 0.3251, 0.1594], ["C", "2i", 0.347, 0.6763, 0.2231], ["C", "2i", 0.3467, 0.5718, 0.1633], ["H", "2i", 0.0598, 0, 0.1125], ["H", "2i", 0.057, 0.7715, 0.9882], ["H", "2i", 0.0769, 0.9207, 0.6903], ["H", "2i", 0.1627, 0.1969, 0.7098], ["H", "2i", 0.2127, 0.4536, 0.5315], ["H", "2i", 0.255, 0.8471, 0.7853], ["H", "2i", 0.2601, 0.073, 0.8637], ["H", "2i", 0.2926, 0.6066, 0.7072], ["H", "2i", 0.2886, 0.5331, 0.875], ["H", "2i", 0.3895, 0.7868, 0.1689], ["H", "2i", 0.3872, 0.6037, 0.0604], ["H", "2i", 0.404, 0.1088, 0.7175], ["H", "2i", 0.4034, 0.1396, 0.0601], ["O", "2i", 0.2565, 0.3324, 0.7644], ["O", "2i", 0.3164, 0.0908, 0.0564], ["O", "2i", 0.4466, 0.2512, 0.1037], ["N", "2i", 0.0749, 0.4279, 0.8028], ["Cl", "2i", 0.1895, 0.2021, 0.4556], ["Cl", "2i", 0.2937, 0.7657, 0.4295]], "relaxed_in": "r²SCAN+rVV10", "starting_structure": "a measured one from the Crystallography Open Database"}, "ground_state": {"method": "r²SCAN+rVV10", "program": "dft", "energy_above_hull_meV_per_atom": 321, "magnetic_order": "none"}, "notes_on_the_results": {"notes": ["Every transition is moved up by 0.89 eV, which makes the least direct gap 3.31 eV, as in HSE06. That is also its band gap.", "The transition across r²SCAN+rVV10's least direct gap, at Γ, is weak: its Kane energy 2|p|²/m is 0.27 eV, as a mean over polarisations. The first transition at that point whose mean Kane energy is 1 eV or more lies 1.77 eV higher. But absorption is strong just above that gap, so the transition across the least direct gap doesn't describe the edge.", "Some polarisation reaches 1 per μm at 3.31 eV, and each has done so by 4.22 eV. But they don't all reach it at once until 4.59 eV.", "Up to 10 eV, the mean ε₂, smoothed by 0.1 eV, has 6 peaks, of which the lowest in energy and the most prominent are 0.98 at 3.6 eV, 2.0 at 4.7 eV, 3.7 at 5.2 eV and 3.0 at 5.9 eV.", "The remaining notes are on the crystal's structure and ground state.", "Its volume ends 7% smaller than in the measured structure from which it began. The calculation leaves out thermal and zero-point expansion."]}, "run_times": {"this_property": ["HSE06 single point with band energies (66 atoms, 18 k-points, bands at 6 k-points): 58 s on 32 vCPUs (Intel Xeon).", "r²SCAN+rVV10 single point with independent-particle optics (66 atoms, 32 k-points, 268 bands, k·p interpolation between the k-points): 69 s on 16 vCPUs (Intel Xeon).", "r²SCAN+rVV10 single point with independent-particle optics (66 atoms, 32 k-points, 1 k-point for the optics, 86 empty bands): 47 s on 16 vCPUs (AMD EPYC).", "Together these used 62 vCPU-minutes."]}}